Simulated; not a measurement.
{"formula": "PbFePa2O8", "space_group": "I-4", "property": "magnetic ground state among collinear orders", "method": {"name": "r²SCAN", "program": "dft", "known_error": "On oxides and halides that come out as metals without a U in our tests, it told rightly whether a magnet has a net moment or is an antiferromagnet in 25 of 44, and gave moments to 32 of 38 that have no magnetic order. Its competing phases and elements may have used any of our builds. Put on one zero, their energies agreed within 0.13 meV per atom in nine of ten, but about one magnetic run in fifty ended in another state."}, "notes": ["The moments are spins alone, and a site's is that within a sphere whose radius is about 0.4 of its atom's shortest bond.", "A label such as O2 counts that element's sites, in the structure's order.", "The values with spin–orbit coupling rest on a further run, with no atom moved and the spins started along c. All the others leave it out.", "The polarisation is averaged over about 0.1 eV.", "Moments that are too large can reverse the polarisation's sign, as they do in iron.", "Few compounds of Pa have been made, so a missing competing phase is likelier than usual.", "In our tests r²SCAN made most magnetic metals' net moments too large, a few by over half. A weak moment can be several times too large, and even a large one may not be real.", "Without a U, r²SCAN can turn an insulating oxide or halide with moments into a metal."], "caution": "Some of these results are doubtful; see the notes after them.", "structure": {"cell": {"a": 5.343, "c": 10.912}, "sites": [["Pb", "2a", 0, 0, 0], ["Fe", "2c", 0, 0.5, 0.25], ["Pa", "2b", 0, 0, 0.5], ["Pa", "2d", 0, 0.5, 0.75], ["O", "8g", 0.1971, 0.2929, 0.5998], ["O", "8g", 0.1991, 0.2627, 0.3432]], "relaxed_in": "r²SCAN", "starting_structure": "a calculated one from the Alexandria database"}, "values": {"magnetic_order": "ferromagnetic", "kind_of_order_is_decided_in_this_method": false, "net_moment_μB_per_formula_unit": 4.74, "magnetisation_T": 0.35, "site_moments_μB": {"Pb": -0.04, "Fe": 3.79, "O2": 0.13}, "spin_polarisation_at_fermi_level_percent": 23, "with_spin_orbit": {"sizes_of_spin_moments_μB": {"Fe": 3.79}, "net_spin_moment_μB_per_formula_unit": 4.56}, "without_it_on_the_same_k_points": {"sizes_of_spin_moments_μB": {"Fe": 3.79}, "net_spin_moment_μB_per_formula_unit": 4.56}, "list_of_orders": [{"order": "spins opposed in none of the Fe–Fe pairs at 5.34 Å and all at 6.64 Å", "energy_meV_per_magnetic_atom": -0.9}, {"order": "parallel spins", "energy_meV_per_magnetic_atom": 0}, {"order": "spins opposed in half of the Fe–Fe pairs at 5.34 Å and half at 6.64 Å", "energy_meV_per_magnetic_atom": 5.8}, {"order": "spins opposed in all of the Fe–Fe pairs at 5.34 Å and half at 6.64 Å", "energy_meV_per_magnetic_atom": 6.9}]}, "ground_state": {"method": "r²SCAN", "program": "dft", "energy_above_hull_meV_per_atom": 104}, "notes_on_the_results": {"notes": ["By their coarse meshes of k-points, the list's energies can be several meV off.", "The magnetic order is undecided, since the lowest states are too close to rank with confidence. One of them has opposed spins and no net moment, and the values are for another.", "This is the lowest state found from seven collinear starts. The list's distances and energies, per Fe, are from rougher runs with fewer k-points, on the structure relaxed from parallel spins. With the full k-points, and relaxed only where that promised a gain, the best other state lies 3.4 meV per Fe higher. The list leaves out the state without moments, which lies at +2923.", "The ground state's Fermi level lies about 0.6 eV below a gap of about 0.6 eV, with 1 hole between them for every 12 atoms."]}}